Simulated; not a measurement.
{"formula": "Ca2Pd3GaSi4", "space_group": "P-4m2", "property": "relaxed structure and formation energy", "method": {"name": "r²SCAN", "program": "dft", "known_error": "On alloys and other crystals with few anions or none in our tests, it missed measured formation enthalpies by 0.05 eV per atom and volumes by 1.5% on average. Its competing phases and elements may have used any of our builds. Put on one zero, their energies agreed within 0.13 meV per atom in nine of ten, but about one magnetic run in fifty ended in another state."}, "notes": ["A learned potential took the relaxation's first steps, and DFT finished it. No distortion of lower symmetry was looked for, except any that an order of spins or orbitals brings, so the crystal may be unstable against one.", "The hull is built from a list of measured and predicted phases of these elements, in the same method. Most of those were relaxed by a learned potential and then loosely by DFT, which in a few left the potential's cell as it was.", "In our tests the cohesive energies of 22 transition metals missed by 0.4 eV per atom on average, and a compound carries its elements' errors in proportion.", "The states at the Fermi level are averaged over about 0.1 eV.", "A label such as Pd1 counts that element's sites, in the structure's order.", "Our list of phases has no other structure of this formula, so none was compared."], "structure": {"cell": {"a": 4.106, "c": 10.403}, "sites": [["Ca", "2g", 0, 0.5, 0.2529], ["Pd", "1a", 0, 0, 0], ["Pd", "2g", 0, 0.5, 0.6264], ["Ga", "1b", 0.5, 0.5, 0], ["Si", "1c", 0.5, 0.5, 0.5], ["Si", "1d", 0, 0, 0.5], ["Si", "2g", 0, 0.5, 0.8583]], "relaxed_in": "r²SCAN", "before_relaxation": {"source": "a calculated one from the Alexandria database", "space_group": "P-4m2", "cell": {"a": 4.127, "c": 10.503}, "sites": [["Ca", "2g", 0, 0.5, 0.2513], ["Pd", "1a", 0, 0, 0], ["Pd", "2g", 0, 0.5, 0.6273], ["Ga", "1b", 0.5, 0.5, 0], ["Si", "1c", 0.5, 0.5, 0.5], ["Si", "1d", 0, 0, 0.5], ["Si", "2g", 0, 0.5, 0.8583]]}}, "values": {"formation_energy_eV_per_atom": -0.676, "energy_above_hull_meV_per_atom": 29, "cohesive_energy_eV_per_atom": 4.47, "band_gap_eV": 0.0, "states_at_fermi_level_per_eV_per_atom": 0.35, "unenhanced_sommerfeld_coefficient_mJ_per_K2_per_mol_of_atoms": 0.82, "density_g_per_cm3": 5.51, "volume_Å3_per_atom": 17.54, "magnetic_order": "none", "dimensions_of_bonding": 3, "is_polar": false, "nearest_neighbours_Å": {"Pd–Si": 2.41, "Ga–Si": 2.53, "Ca–Si": 3.13}, "neighbours": {"Ca": "8 Si (4 at 3.13 and 4 at 3.29 Å), 6 Pd (4 at 3.16 and 2 at 3.34 Å) and 2 Ga at 3.34 Å", "Pd1": "4 Si at 2.53 Å, 4 Ga at 2.90 Å and 4 Ca at 3.34 Å", "Pd2": "5 Si (1 at 2.41 and 4 at 2.44 Å) and 4 Ca at 3.16 Å", "Ga": "4 Si at 2.53 Å, 4 Pd at 2.90 Å and 4 Ca at 3.34 Å", "Si1 and Si2": "4 Pd at 2.44 Å, 4 Si at 2.90 Å and 4 Ca at 3.29 Å", "Si3": "3 Pd (1 at 2.41 and 2 at 2.53 Å), 2 Ga at 2.53 Å and 4 Ca at 3.13 Å"}, "shortest_distances_of_other_pairs_Å": {"Pd–Pd": 3.92}, "lowest_mixture_of_other_formulas": [{"formula": "CaPd2Si2", "space_group": "I4/mmm", "share_of_atoms": 0.611, "formation_energy_eV_per_atom": -0.815, "structure_is_from": "the Materials Project"}, {"formula": "CaPdGa3", "space_group": "Cmcm", "share_of_atoms": 0.167, "formation_energy_eV_per_atom": -0.653, "structure_is_by_analogy": true}, {"formula": "Ca2PdSi3", "space_group": "P6/mmm", "share_of_atoms": 0.133, "formation_energy_eV_per_atom": -0.733, "structure_is_by_analogy": true}, {"formula": "Si", "share_of_atoms": 0.089}], "energy_above_that_mixture_meV_per_atom": 29}, "notes_on_the_results": {"notes": ["The formation energy is relative to fcc Ca, fcc Pd (ferromagnetic in r²SCAN, unlike the real metal; the moments lower that metal by about 10 meV per Pd atom), α-Ga and diamond Si.", "No lower state came from starting with parallel spins."]}, "run_times": {"relaxation_and_ground_state": ["The learned potential PET-MAD, first guess at the structure, which DFT may not use (10 atoms): 10 s on 4 vCPUs (AMD EPYC).", "r²SCAN single point, 5 runs (10 atoms): from 9 s (196 k-points, light settings) to 21 s (486 k-points) on 4 vCPUs (AMD EPYC), summing to 72 s.", "r²SCAN relaxation (10 atoms, 256 k-points, 5 steps): 13 s on 16 vCPUs (AMD EPYC).", "r²SCAN single point with band energies (10 atoms, 256 k-points, bands at 126 k-points): 11 s on 16 vCPUs (AMD EPYC).", "Together these used 12 vCPU-minutes."]}}